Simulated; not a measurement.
{"formula": "LiCrV(P2O7)2", "space_group": "P1", "property": "relaxed structure and formation energy", "method": {"name": "r²SCAN+U (U = 1 eV on Cr and 1 eV on V)", "program": "dft", "known_error": "On oxides and halides with a U in our tests, it missed measured formation enthalpies by 0.03 eV per atom and volumes by 1% on average. Its competing phases and elements may have used any of our builds. Put on one zero, their energies agreed within 0.13 meV per atom in nine of ten, but about one magnetic run in fifty ended in another state."}, "notes": ["A learned potential took the relaxation's first steps, and DFT finished it. No distortion of lower symmetry was looked for, except any that an order of spins or orbitals brings, so the crystal may be unstable against one.", "The hull is built from a list of measured and predicted phases of these elements, in the same method. Most of those were relaxed by a learned potential and then loosely by DFT, which in a few left the potential's cell as it was.", "The energies of the metals with a U, and of O₂, F₂ and Cl₂, each have a shift that is fitted to measured formation enthalpies.", "A label such as P1 counts that element's sites, in the structure's order.", "The formation energy is relative to bcc Li, Cr's fitted energy, V's fitted energy, black P (measured enthalpies usually start from red P or else from white P, which lies higher) and O₂'s fitted energy.", "The relaxed crystal is itself among the listed phases, one from the Materials Project.", "In our tests on oxides, the gap in r²SCAN with a U missed measured ones by 0.5 eV on average, and was about as often too wide as too narrow.", "r²SCAN+U can choose the wrong magnetic order, or give one to a crystal that really has none."], "caution": "Some of these results are doubtful; see the notes after them.", "structure": {"cell": {"a": 4.796, "b": 6.908, "c": 7.968, "alpha": 90.25, "beta": 90.79, "gamma": 107.3}, "sites": [["Li", "1a", -0.0028, 0.0032, -0.0034], ["Cr", "1a", 0.053, 0.0565, 0.3641], ["V", "1a", 0.6218, 0.6003, 0.8552], ["P", "1a", 0.0706, 0.4243, 0.0839], ["P", "1a", 0.233, 0.8495, 0.6778], ["P", "1a", 0.4408, 0.8143, 0.1847], ["P", "1a", 0.628, 0.2367, 0.5843], ["O", "1a", 0.001, 0.8141, 0.8134], ["O", "1a", 0.114, 0.8408, 0.5028], ["O", "1a", 0.2263, 0.9377, 0.1745], ["O", "1a", 0.2562, 0.5824, 0.2175], ["O", "1a", 0.2616, 0.4111, 0.9342], ["O", "1a", 0.4182, 0.7038, 0.6987], ["O", "1a", 0.4389, 0.2371, 0.4319], ["O", "1a", 0.4425, 0.071, 0.7182], ["O", "1a", 0.5833, 0.8145, 0.0127], ["O", "1a", 0.6613, 0.8701, 0.3241], ["O", "1a", 0.7046, 0.4323, 0.6882], ["O", "1a", 0.8162, 0.4997, 0.0265], ["O", "1a", 0.9033, 0.1824, 0.5485], ["O", "1a", 0.9672, 0.2226, 0.1701]], "relaxed_in": "r²SCAN+U (U = 1 eV on Cr and 1 eV on V)", "before_relaxation": {"source": "a calculated one from the Materials Project", "space_group": "P1", "cell": {"a": 4.872, "b": 6.986, "c": 8.117, "alpha": 90.17, "beta": 90.57, "gamma": 107.14}, "sites": [["Li", "1a", 0, 0, 0], ["Cr", "1a", 0.0502, 0.0555, 0.3651], ["V", "1a", 0.6219, 0.6006, 0.8556], ["P", "1a", 0.0711, 0.4238, 0.0824], ["P", "1a", 0.2326, 0.8514, 0.6797], ["P", "1a", 0.4422, 0.8118, 0.1844], ["P", "1a", 0.6193, 0.2374, 0.5845], ["O", "1a", 0.0029, 0.8141, 0.8151], ["O", "1a", 0.113, 0.8414, 0.5068], ["O", "1a", 0.2335, 0.9383, 0.1772], ["O", "1a", 0.2524, 0.5814, 0.2151], ["O", "1a", 0.2625, 0.4128, 0.934], ["O", "1a", 0.4211, 0.7091, 0.6999], ["O", "1a", 0.4283, 0.2406, 0.4362], ["O", "1a", 0.4361, 0.0736, 0.7193], ["O", "1a", 0.5838, 0.8134, 0.0134], ["O", "1a", 0.6627, 0.8623, 0.3212], ["O", "1a", 0.7015, 0.4322, 0.6868], ["O", "1a", 0.8157, 0.4952, 0.0249], ["O", "1a", 0.889, 0.1806, 0.5454], ["O", "1a", 0.9725, 0.2225, 0.1682]]}}, "values": {"formation_energy_eV_per_atom": -2.494, "energy_above_hull_meV_per_atom": 7, "band_gap_eV": 1.06, "gap_is_direct": false, "least_direct_gap_eV": 1.25, "density_g_per_cm3": 3.02, "volume_Å3_per_atom": 12.0, "magnetic_order": "ferromagnetic", "kind_of_order_is_decided_in_this_method": true, "net_moment_μB_per_formula_unit": 4.0, "dimensions_of_bonding": 3, "is_polar": true, "nearest_neighbours_Å": {"P–O": 1.49, "V–O": 1.85, "Li–O": 1.92, "Cr–O": 1.95}, "neighbours": {"Li": "5 O (4 at 1.92 to 2.08 and 1 at 2.77 Å) [2 more O at 3.04 to 3.08 Å]", "Cr": "6 O at 1.95 to 2.04 Å [CrO₆ octahedron, angles 81 to 99°]", "V": "6 O at 1.85 to 2.01 Å [VO₆ octahedron, angles 80 to 98°]", "P1, P2, P3 and P4": "4 O at 1.49 to 1.63 Å", "O1 and O9": "1 P at 1.53 to 1.54 Å, 1 Li at 1.96 to 2.03 Å and 1 V at 1.99 to 2.01 Å", "O2, O7, O10 and O13": "1 P at 1.49 to 1.51 Å and 1 Cr at 1.95 to 1.97 Å (P–O–Cr 130 to 138°)", "O3 and O14": "1 P at 1.51 to 1.52 Å, 1 Li at 1.92 to 2.08 Å and 1 Cr at 2.02 to 2.04 Å", "O4 and O8": "2 P at 1.58 to 1.63 Å (127° apart)", "O5": "1 P at 1.53 Å, 1 V at 1.95 Å (P–O–V 131°) and 1 Li at 2.77 Å", "O6, O11 and O12": "1 P at 1.53 to 1.54 Å and 1 V at 1.85 to 1.89 Å (P–O–V 143 to 152°)"}, "shortest_distances_of_other_pairs_Å": {"Li–P": 2.9, "Li–Cr": 2.95, "Li–V": 3.03}, "lowest_mixture_of_other_formulas": [{"formula": "LiCrP2O7", "space_group": "P2_1", "share_of_atoms": 0.524, "formation_energy_eV_per_atom": -2.537, "structure_is_from": "the Materials Project"}, {"formula": "VP2O7", "space_group": "P-1", "share_of_atoms": 0.476, "formation_energy_eV_per_atom": -2.462, "structure_is_from": "Alexandria"}], "energy_above_that_mixture_meV_per_atom": 7}, "notes_on_the_results": {"notes": ["Through its 5 O, Li shares edges with 1 Cr, 1 V and 1 P, and corners with 1 V and 3 P. Through its 6 O, Cr shares an edge with 1 Li, and corners with 6 P. Through its 6 O, V shares an edge with 1 Li, and corners with 1 Li and 6 P. Through its 4 O, each P shares an edge with 0 to 1 Li, and corners with 0 to 2 Li, 1 to 2 Cr, 1 to 2 V and 1 P (P–O–P 127°).", "Occupations of the d shells' natural orbitals, out of 1 for each spin, with U = 1 eV on Cr and 1 eV on V: Cr, majority 0.98 × 2, 0.97, 0.28, 0.26 and minority 0.22, 0.21, 0.09, 0.08, 0.07; V, majority 0.99, 0.33, 0.27, 0.23 × 2 and minority 0.29, 0.26, 0.17 × 2, 0.10.", "The electrons with a U may settle in several states, and this is the lowest that a search found in this cell.", "The band gap is indirect, from the zone-boundary point k = (−0.5, 0.5, 0.5) to the zone-boundary point k = (0, 0.5, 0). Both edges of the gap belong to the majority spin. The least direct gap within one spin lies at the zone-boundary point k = (−0.5, 0.5, 0.5). Here k is in the reciprocal axes of the conventional cell."]}, "run_times": {"relaxation_and_ground_state": ["The learned potential PET-OMat, first guess at the structure, which DFT may not use (21 atoms): 14 s on 4 vCPUs (AMD EPYC).", "r²SCAN+U single point, 32 runs (spin-polarised): from 6 s (21 atoms, 32 k-points, light settings) to 3.0 min (84 atoms, 48 k-points) on 16 vCPUs, summing to 13 min.", "r²SCAN+U single point, 3 runs (21 atoms, light settings): from 16 s (32 k-points) to 27 s (24 k-points, spin-polarised) on 4 vCPUs, summing to 65 s.", "r²SCAN+U search for the lowest filling of the orbitals, 2 runs (21 atoms, 12 k-points, spin-polarised, light settings): 30 to 58 s each on 4 vCPUs.", "r²SCAN+U relaxation (21 atoms, 48 k-points, spin-polarised, 7 steps): 26 s on 16 vCPUs (AMD EPYC).", "r²SCAN+U single point with band energies, 2 runs (21 atoms, 192 k-points, spin-polarised): 54 s (bands at 118 k-points) and 2.9 min (bands at 156 k-points) on 16 vCPUs.", "Together these used 4.9 vCPU-hours."]}}